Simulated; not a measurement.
{"formula": "PdAgAu", "space_group": "C2", "property": "Mössbauer parameters", "of": {"nucleus": "197Au"}, "method": {"name": "r²SCAN", "program": "dft", "known_error": "Those of linear gold(I) were 11 to 38% too small, and those of square-planar gold(III) up to 1.9 mm/s off, most of all where the measured one is near zero."}, "notes": ["Spin–orbit coupling is left out, which can move the gradients at and beside Au. In our tests it moved some heavy elements' by next to nothing, and Bi's in Bi₂Se₃ by over half."], "structure": {"cell": {"a": 4.947, "b": 8.574, "c": 4.95, "beta": 109.79}, "sites": [["Pd", "2a", 0, 0, 0], ["Pd", "2a", 0, 0.335, 0], ["Ag", "2b", 0, 0.1688, 0.5], ["Ag", "2b", 0, 0.5012, 0.5], ["Au", "2a", 0, 0.6681, 0], ["Au", "2b", 0, 0.8379, 0.5]], "relaxed_in": "r²SCAN", "starting_structure": "a guess, made by putting other elements into another crystal's structure, and relaxing or resizing it with learned potentials"}, "values": {"sites": {"Au1": {"isomer_shift_mm_per_s": null, "quadrupole_splitting_mm_per_s": 0.71, "Vzz_1e21_V_per_m2": 6.69, "asymmetry": 0.06, "Vzz_axis": "at 27° to its shortest bond (to Ag)"}, "Au2": {"isomer_shift_mm_per_s": null, "quadrupole_splitting_mm_per_s": -0.83, "Vzz_1e21_V_per_m2": -7.75, "asymmetry": 0.19, "Vzz_axis": "at 38° to its shortest bond (to Pd)"}}}, "ground_state": {"method": "r²SCAN", "program": "dft", "energy_above_hull_meV_per_atom": 0, "magnetic_order": "none"}, "notes_on_the_results": {"notes": ["The parameters are for atoms at rest. Velocities are for the γ ray of 77.3 keV. The splitting has the sign of eQVzz, for the ground level's tabulated quadrupole moment Q of +547 mb (Stone, IAEA, INDC(NDS)-0833, 2021). A site's number counts its element's sites in the structure's order.", "At Au1 the isomer shift comes out as +0.86 mm/s.", "At Au2 the isomer shift comes out as +0.77 mm/s.", "By Löwdin's projections in the DFT code, Au1's d orbitals hold 9.75 electrons, and dxy + dx²−y² − (dxz + dyz)/2 − dz² is −0.01, with z along the axis of Vzz; Au2's d orbitals hold 9.78 electrons, and dxy + dx²−y² − (dxz + dyz)/2 − dz² is +0.02, with z along the axis of Vzz. These counts move charge from anions to cations, so they compare only between sites with like neighbours, and to about 0.03 electron. A positive imbalance makes Vzz more positive, but uneven p orbitals, which aren't counted, often outweigh it.", "The isomer shift is against a source in Pt, from the density at the nucleus by a straight line that is fitted to the measured shifts of 12 sites. It misses those by nearly a fifth of their range, so the shift isn't given as a value."]}, "run_times": {"this_property": ["r²SCAN single point with electric field gradients (6 atoms, 4,624 k-points): 35 s on 16 vCPUs (Intel Xeon).", "r²SCAN single point with electric field gradients on a coarser k-mesh as a check (6 atoms, 13×13×13 k-mesh): 2.5 min on 4 vCPUs (Intel Xeon).", "r²SCAN single point (6 atoms, 10×10×10 k-mesh): 1.7 min on 4 vCPUs (AMD EPYC).", "Together these used 26 vCPU-minutes."]}}